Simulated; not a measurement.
{"formula": "C14H16B2F4N4", "space_group": "P2_1/c", "property": "effective masses", "method": {"name": "r²SCAN+rVV10 without spin–orbit coupling or phonons, as the bare bands' conductivity masses, averaged over each edge's carriers at 300 K", "program": "The DFT code and BoltzTraP2 26.3.1"}, "notes": ["A carrier's mass is the harmonic mean over directions.", "The distance to the next band is the least at one k-point, among the states within 0.1 eV of the edge.", "Coordinates of k are in the reciprocal axes of the conventional cell."], "caution": "Some of these results are doubtful; see the notes after them.", "values": {"electron_mass_mₑ": 2.6, "electron_masses_by_direction_mₑ": {"at 3° from c": 0.98, "along b": 12, "at 3° from the normal to the bc plane": 15}, "electron_density_of_states_mass_mₑ": 3.7, "effective_density_of_conduction_states_at_300_K_per_cm3": 1.8e+20, "conduction_bottom_at": "zone-boundary point k = (0.5, 0, 0)", "distance_to_the_next_conduction_band_eV": 0.0, "hole_mass_mₑ": 7.9, "hole_masses_by_direction_mₑ": {"along b": 5.5, "at 9° from c": 6.6, "at 9° from the normal to the bc plane": 21}, "hole_density_of_states_mass_mₑ": 9.3, "effective_density_of_valence_states_at_300_K_per_cm3": 7.1e+20, "valence_top_at": "near k = (0, 0, 0.2)", "distance_to_the_next_valence_band_eV": 0.0}, "structure": {"cell": {"a": 9.134, "b": 11.211, "c": 7.308, "beta": 107.91}, "sites": [["C", "4e", 0.0098, 0.0788, 0.2947], ["C", "4e", 0.1417, 0.0376, 0.2614], ["C", "4e", 0.1525, 0.1596, 0.9638], ["C", "4e", 0.2073, 0.067, 0.1149], ["C", "4e", 0.3361, 0.5052, 0.6469], ["C", "4e", 0.3494, 0.576, 0.8096], ["C", "4e", 0.4681, 0.6662, 0.8992], ["H", "4e", 0.0273, 0.1645, 0.91], ["H", "4e", 0.0617, 0.6449, 0.2999], ["H", "4e", 0.1937, 0.248, 0.0204], ["H", "4e", 0.1969, 0.1421, 0.8437], ["H", "4e", 0.4135, 0.5081, 0.5619], ["H", "4e", 0.4184, 0.7558, 0.8812], ["H", "4e", 0.4411, 0.163, 0.6687], ["H", "4e", 0.4814, 0.1497, 0.4466], ["B", "4e", 0.1994, 0.5991, 0.0545], ["N", "4e", 0.0415, 0.5428, 0.0629], ["N", "4e", 0.2317, 0.5499, 0.8778], ["F", "4e", 0.1832, 0.7226, 0.047], ["F", "4e", 0.3131, 0.5667, 0.2226]], "relaxed_in": "r²SCAN+rVV10", "starting_structure": "a measured one from the Crystallography Open Database"}, "ground_state": {"method": "r²SCAN+rVV10", "program": "dft", "energy_above_hull_meV_per_atom": 170, "magnetic_order": "none"}, "notes_on_the_results": {"notes": ["The remaining notes are on the crystal's structure and ground state.", "In our tests on crystals of molecules, so narrow a gap in r²SCAN+rVV10 was typically 25 to 40% narrower than HSE06's, which may itself be too narrow."], "on_the_method": {"known_error": "We have no test on crystals of molecules or on bands as narrow as its holes', whose masses depend strongly on the functional, and whose real carriers often hop as small polarons."}}, "run_times": {"this_property": ["r²SCAN+rVV10 single point with band energies, 6 runs (80 atoms, 12 k-points): from 14 s (bands at 32 k-points) to 2.6 min (bands at 320 k-points) on 16 vCPUs, summing to 8.6 min.", "BoltzTraP2, band interpolation and Boltzmann transport (80 atoms, 4 bands, 284 irreducible k-points): 3 s on 4 vCPUs (Intel Xeon).", "Together these used 2.3 vCPU-hours."]}}